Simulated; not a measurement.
{"material": "Sn on GaN(0001)", "family": "contacts to nitride semiconductors", "design": {"semiconductor": "GaN", "face": "(0001)", "contact": "Sn"}, "name": "Sn on GaN(0001)", "semiconductor": "GaN", "semiconductor_face": "(0001)", "contact": "Sn", "contact_structure": "white tin", "contact_space_group": "I4_1/amd", "spin": "none, so any magnetic order is left out", "terminating_element": null, "segregated_element": null, "method": "Periodic cells of alternating semiconductor and contact, each with two interfaces and its own orientation of the contact, which takes the strain. The learned potential PET-MAD chose each cell's endings and arrangement. Our DFT code then relaxed all but the semiconductor's middle in r²SCAN (PAW, 480 eV). A barrier joins r²SCAN's Fermi level to the bulk's HSE06 band edges through the electrostatic potential in that middle, with spin–orbit coupling in the valence edge. It is the named face's, and the interface energy is the mean of that face's and the opposite one's. The interface energy is against the bulk semiconductor and the strained contact, whose strain energy is the learned potential's, at the chemical potentials given, and against the pure element for any added atoms. A relaxation has settled once its forces are under 0.12 eV/Å and the next step promises under 0.03 eV, or once they are under 0.35 eV/Å and two steps have gained under 0.03 eV.", "check_against_measurements": {"summary": "This method failed its comparison with measurements on such contacts. Against published electron barriers of 13 contacts on GaN and AlN, it was 1.16 eV off (root mean square), though studies of n-type and p-type layers differ by more than that among themselves. Within one study, the difference between two contacts was 1.00 eV off, which is worse than the 0.42 eV of predicting none. AlGaN₂, BN, most compounds and interface energies are unchecked. That comparison came before the search was made to favour stoichiometric faces, and a rerun of most of its cases was still worse than predicting none. The calculated gaps of GaN and AlN are 3.15 and 5.61 eV, against a measured 3.43 (Liu et al., MRS Proceedings) and 6.02 (Physical Review B 82, 075208, 2010). So these values are this method's, and aren't known to be a real contact's.", "properties": {}}, "notes": ["on this polar face the barrier is rough, as the potential's slope in the semiconductor's middle is followed in a straight line to the face", "every interface is clean and at 0 K; the search lets the outer 3 to 4 Å of each crystal mix, which for a reactive metal can take up most or all of the contact, as that may be only 11 Å thick", "the search is short and can miss the lowest arrangement, and the barriers have no image lowering or band bending", "the k-mesh is shifted to leave out the zone's centre, so states at a band's very edge aren't sampled; a negative barrier means that the Fermi level lies in the band, and its size is rough", "VASP supplied the band edges' small steps from the k-mesh to the true extrema, and the spin–orbit shift", "the search could add or remove outer atoms, so the element that meets the contact needn't be the one that usually ends this face"], "electron_barrier_eV": 0.81, "hole_barrier_eV": 2.34, "hse06_band_gap_eV": 3.15, "interface_energy_J_per_m2": 0.97, "values_are": "means over the cells", "cells_without_a_result": 0, "barrier_standard_error_eV": 0.16, "barrier_standard_error_is": "from the 0.27 eV by which such a contact's cells usually scatter", "chemical_potentials_against_the_elements_eV": {"Ga": -0.65, "N": -0.65, "Sn": 0.0}, "cells": [{"contact_face": "(100)", "contact_strains_percent": [0.1, -6.2], "area_angstrom2": 35.2, "formula": "Ga36N36Sn20", "electron_barrier_eV": 0.75, "hole_barrier_eV": 2.4, "interface_energy_J_per_m2": 0.86, "rough_electron_barrier_at_the_opposite_face_eV": 0.86, "k_mesh": [6, 6, 1], "largest_force_eV_per_angstrom": 0.089, "relaxation_settled": true, "thickest_mixed_layer_angstrom": 0.0, "contact_atoms": 20, "contact_atoms_over_3.6_angstrom_from_the_semiconductors": 12, "structure_from_the_learned_potential": {"lattice_angstrom": [[6.377, 0.0, 0.0], [-3.188, 5.523, 0.0], [-3.178, 1.867, 38.589]], "species": ["Sn", "Sn", "Sn", "Sn", "N", "N", "N", "N", "Ga", "Ga", "Ga", "Ga", "N", "N", "N", "N", "Ga", "Ga", "Ga", "Ga", "N", "N", "N", "N", "Ga", "Ga", "Ga", "Ga", "N", "N", "N", "N", "Ga", "Ga", "Ga", "Ga", "N", "N", "N", "N", "Ga", "Ga", "Ga", "Ga", "N", "N", "N", "N", "Ga", "Ga", "Ga", "Ga", "N", "N", "N", "N", "Ga", "Ga", "Ga", "Ga", "N", "N", "N", "N", "Ga", "Ga", "Ga", "Ga", "N", "N", "N", "N", "Ga", "Ga", "Ga", "Ga", "Sn", "Sn", "Sn", "Sn", "Sn", "Sn", "Sn", "Sn", "Sn", "Sn", "Sn", "Sn", "Sn", "Sn", "Sn", "Sn"], "cartesian_positions_angstrom": [[0.014, -0.003, -12.888], [-1.592, 2.758, -12.888], [3.202, -0.003, -12.888], [1.596, 2.758, -12.888], [0.004, 0.001, -10.689], [3.193, 0.001, -10.689], [-1.591, 2.763, -10.689], [1.598, 2.763, -10.689], [-1.589, 4.604, -10.05], [0.004, 1.842, -10.05], [1.599, 4.604, -10.05], [3.192, 1.842, -10.05], [-1.591, 4.603, -8.104], [0.003, 1.842, -8.104], [1.597, 4.603, -8.104], [3.191, 1.842, -8.104], [3.191, 0.002, -7.457], [-3.186, 5.524, -7.457], [-1.592, 2.763, -7.457], [1.597, 2.763, -7.457], [0.001, 0.0, -5.511], [4.784, 2.762, -5.511], [0.001, 5.523, -5.511], [1.596, 2.762, -5.511], [1.596, 4.603, -4.866], [3.19, 1.842, -4.866], [-1.593, 4.603, -4.866], [0.002, 1.842, -4.866], [1.594, 4.602, -2.917], [3.188, 1.841, -2.917], [-1.594, 4.602, -2.917], [0.0, 1.841, -2.917], [0.0, 0.0, -2.277], [4.783, 2.761, -2.277], [0.0, 5.522, -2.277], [1.594, 2.761, -2.277], [0.0, 0.0, -0.32], [4.783, 2.761, -0.32], [0.0, 5.522, -0.32], [1.594, 2.761, -0.32], [1.594, 4.602, 0.32], [3.188, 1.841, 0.32], [-1.594, 4.602, 0.32], [0.0, 1.841, 0.32], [1.594, 4.602, 2.277], [3.188, 1.841, 2.277], [-1.594, 4.602, 2.277], [0.0, 1.841, 2.277], [0.0, 0.0, 2.917], [4.783, 2.761, 2.917], [0.0, 5.522, 2.917], [1.594, 2.761, 2.917], [-0.001, -0.001, 4.879], [4.782, 2.76, 4.879], [-0.001, 5.522, 4.879], [1.593, 2.76, 4.879], [1.593, 4.602, 5.503], [3.188, 1.84, 5.503], [-1.595, 4.602, 5.503], [-0.001, 1.84, 5.503], [3.186, 1.839, 7.47], [1.592, 4.601, 7.47], [-0.002, 1.84, 7.47], [-1.597, 4.601, 7.47], [6.374, -0.001, 8.086], [4.78, 2.76, 8.086], [1.592, 2.76, 8.086], [3.186, -0.001, 8.086], [-0.005, -0.002, 10.058], [4.778, 2.759, 10.058], [-0.005, 5.52, 10.058], [1.59, 2.759, 10.058], [-1.599, 4.601, 10.694], [1.589, 4.601, 10.693], [-0.005, 1.839, 10.694], [3.184, 1.839, 10.693], [-1.6, 4.592, 13.415], [1.587, 4.591, 13.415], [0.03, 1.829, 13.415], [3.219, 1.83, 13.415], [-1.541, 4.6, 16.395], [1.648, 4.601, 16.395], [3.166, 1.839, 16.395], [-0.022, 1.84, 16.395], [0.066, 1.839, 19.453], [3.255, 1.839, 19.453], [1.559, 4.601, 19.453], [-1.629, 4.601, 19.453], [-1.525, 4.601, 22.454], [1.663, 4.601, 22.454], [3.164, 1.84, 22.454], [-0.025, 1.84, 22.454]]}, "structure_relaxed_in_r2scan": {"lattice_angstrom": [[6.377, 0.0, 0.0], [-3.188, 5.523, 0.0], [-3.189, 1.85, 38.381]], "species": ["Sn", "Sn", "Sn", "Sn", "N", "N", "N", "N", "Ga", "Ga", "Ga", "Ga", "N", "N", "N", "N", "Ga", "Ga", "Ga", "Ga", "N", "N", "N", "N", "Ga", "Ga", "Ga", "Ga", "N", "N", "N", "N", "Ga", "Ga", "Ga", "Ga", "N", "N", "N", "N", "Ga", "Ga", "Ga", "Ga", "N", "N", "N", "N", "Ga", "Ga", "Ga", "Ga", "N", "N", "N", "N", "Ga", "Ga", "Ga", "Ga", "N", "N", "N", "N", "Ga", "Ga", "Ga", "Ga", "N", "N", "N", "N", "Ga", "Ga", "Ga", "Ga", "Sn", "Sn", "Sn", "Sn", "Sn", "Sn", "Sn", "Sn", "Sn", "Sn", "Sn", "Sn", "Sn", "Sn", "Sn", "Sn"], "cartesian_positions_angstrom": [[0.044, 0.015, -12.9], [-1.637, 2.748, -12.899], [3.233, 0.015, -12.9], [1.551, 2.748, -12.899], [0.002, 0.002, -10.688], [3.191, 0.002, -10.688], [-1.6, 2.762, -10.687], [1.589, 2.762, -10.687], [-1.593, 4.604, -10.055], [-0.005, 1.842, -10.052], [1.596, 4.604, -10.055], [3.183, 1.842, -10.052], [-1.589, 4.601, -8.1], [0.002, 1.84, -8.098], [1.599, 4.601, -8.1], [3.191, 1.84, -8.098], [3.193, -0.002, -7.46], [-3.184, 5.521, -7.46], [-1.592, 2.76, -7.46], [1.597, 2.76, -7.46], [-0.0, 0.001, -5.508], [4.782, 2.762, -5.508], [-0.0, 5.523, -5.508], [1.593, 2.762, -5.508], [1.594, 4.603, -4.869], [3.187, 1.842, -4.869], [-1.595, 4.603, -4.869], [-0.001, 1.842, -4.869], [1.594, 4.602, -2.917], [3.188, 1.841, -2.917], [-1.594, 4.602, -2.917], [0.0, 1.841, -2.917], [0.0, 0.0, -2.277], [4.783, 2.761, -2.277], [0.0, 5.522, -2.277], [1.594, 2.761, -2.277], [0.0, 0.0, -0.32], [4.783, 2.761, -0.32], [0.0, 5.522, -0.32], [1.594, 2.761, -0.32], [1.594, 4.602, 0.32], [3.188, 1.841, 0.32], [-1.594, 4.602, 0.32], [0.0, 1.841, 0.32], [1.594, 4.602, 2.277], [3.188, 1.841, 2.277], [-1.594, 4.602, 2.277], [0.0, 1.841, 2.277], [0.0, 0.0, 2.917], [4.783, 2.761, 2.917], [0.0, 5.522, 2.917], [1.594, 2.761, 2.917], [-0.0, 0.0, 4.874], [4.782, 2.761, 4.874], [-0.0, 5.522, 4.874], [1.594, 2.761, 4.874], [1.594, 4.602, 5.509], [3.188, 1.841, 5.509], [-1.594, 4.602, 5.509], [-0.0, 1.841, 5.509], [3.193, 1.838, 7.467], [1.599, 4.599, 7.467], [0.005, 1.838, 7.467], [-1.59, 4.599, 7.467], [6.381, -0.003, 8.101], [4.788, 2.758, 8.101], [1.599, 2.758, 8.101], [3.193, -0.003, 8.101], [0.001, -0.001, 10.062], [4.784, 2.76, 10.062], [0.001, 5.522, 10.062], [1.595, 2.76, 10.062], [-1.594, 4.603, 10.721], [1.594, 4.603, 10.721], [-0.002, 1.84, 10.721], [3.186, 1.84, 10.721], [-1.658, 4.577, 13.442], [1.529, 4.574, 13.442], [0.062, 1.866, 13.441], [3.252, 1.87, 13.441], [-1.526, 4.619, 16.359], [1.664, 4.621, 16.359], [3.126, 1.82, 16.358], [-0.061, 1.823, 16.358], [0.077, 1.856, 19.38], [3.266, 1.858, 19.38], [1.528, 4.59, 19.38], [-1.66, 4.591, 19.38], [-1.518, 4.619, 22.406], [1.671, 4.618, 22.406], [3.129, 1.834, 22.406], [-0.06, 1.834, 22.406]]}}, {"contact_face": "(101)", "contact_strains_percent": [-4.7, -6.2], "area_angstrom2": 35.2, "formula": "Ga35N36Sn21", "electron_barrier_eV": 0.8, "hole_barrier_eV": 2.36, "interface_energy_J_per_m2": 0.96, "rough_electron_barrier_at_the_opposite_face_eV": 1.16, "k_mesh": [6, 4, 1], "largest_force_eV_per_angstrom": 0.058, "relaxation_settled": true, "thickest_mixed_layer_angstrom": 0.0, "contact_atoms": 21, "contact_atoms_over_3.6_angstrom_from_the_semiconductors": 13, "structure_from_the_learned_potential": {"lattice_angstrom": [[0.0, 5.523, 0.0], [-6.377, 0.0, 0.0], [-3.396, 2.022, 39.168]], "species": ["Sn", "Sn", "Sn", "Sn", "Sn", "Sn", "N", "N", "N", "N", "Ga", "Ga", "Ga", "Ga", "N", "N", "N", "N", "Ga", "Ga", "Ga", "Ga", "N", "N", "N", "N", "Ga", "Ga", "Ga", "Ga", "N", "N", "N", "N", "Ga", "Ga", "Ga", "Ga", "N", "N", "N", "N", "Ga", "Ga", "Ga", "Ga", "N", "N", "N", "N", "Ga", "Ga", "Ga", "Ga", "N", "N", "N", "N", "Ga", "Ga", "Ga", "Ga", "N", "N", "N", "N", "Ga", "Ga", "Ga", "Ga", "N", "N", "N", "N", "Ga", "Ga", "Ga", "Sn", "Sn", "Sn", "Sn", "Sn", "Sn", "Sn", "Sn", "Sn", "Sn", "Sn", "Sn", "Sn", "Sn", "Sn"], "cartesian_positions_angstrom": [[-1.445, 2.582, -16.018], [-4.656, -0.195, -15.769], [0.004, 0.008, -12.891], [-1.606, 2.773, -12.911], [-3.13, 0.008, -12.896], [-4.784, 2.758, -12.862], [-3.184, -0.0, -10.697], [-4.781, 2.761, -10.681], [0.002, 0.001, -10.689], [-1.592, 2.761, -10.688], [-4.779, 4.606, -10.051], [-6.378, 1.841, -10.047], [-1.59, 4.598, -10.049], [-3.182, 1.841, -10.047], [-4.78, 4.603, -8.105], [-3.187, 1.84, -8.102], [-6.376, 1.842, -8.101], [-1.593, 4.602, -8.102], [-6.375, 0.001, -7.455], [-1.593, 2.762, -7.454], [-4.781, 2.762, -7.456], [-3.187, 0.0, -7.454], [-3.188, 0.0, -5.509], [-4.782, 2.761, -5.51], [0.001, -0.001, -5.51], [-1.593, 2.761, -5.509], [-4.781, 4.602, -4.864], [0.001, 1.84, -4.865], [-1.593, 4.603, -4.864], [-3.188, 1.842, -4.865], [-4.783, 4.602, -2.917], [0.0, 1.841, -2.917], [-1.594, 4.602, -2.917], [-3.188, 1.841, -2.917], [-3.188, 0.0, -2.277], [-4.783, 2.761, -2.277], [0.0, 0.0, -2.277], [-1.594, 2.761, -2.277], [-3.188, 0.0, -0.32], [-4.783, 2.761, -0.32], [0.0, 0.0, -0.32], [-1.594, 2.761, -0.32], [-4.783, 4.602, 0.32], [0.0, 1.841, 0.32], [-1.594, 4.602, 0.32], [-3.188, 1.841, 0.32], [-4.783, 4.602, 2.277], [0.0, 1.841, 2.277], [-1.594, 4.602, 2.277], [-3.188, 1.841, 2.277], [-3.188, 0.0, 2.917], [-4.783, 2.761, 2.917], [0.0, 0.0, 2.917], [-1.594, 2.761, 2.917], [-3.19, -0.001, 4.881], [-4.784, 2.76, 4.879], [-0.001, -0.001, 4.88], [-1.595, 2.761, 4.88], [-4.784, 4.6, 5.5], [-0.0, 1.841, 5.5], [-1.595, 4.602, 5.5], [-3.189, 1.841, 5.501], [-0.001, 1.84, 7.468], [-1.597, 4.601, 7.473], [-3.19, 1.84, 7.47], [-4.787, 4.599, 7.469], [-3.191, -0.001, 8.075], [-0.004, 0.001, 8.078], [-4.785, 2.76, 8.085], [-1.594, 2.76, 8.081], [-3.23, 0.015, 10.045], [-1.593, 2.709, 10.044], [-6.352, 0.017, 10.049], [-4.786, 2.772, 10.061], [-4.79, 4.599, 10.705], [-6.359, 1.843, 10.744], [-3.209, 1.842, 10.722], [-1.602, 4.594, 10.999], [-3.227, 1.832, 13.453], [-4.844, 4.589, 13.489], [-6.22, 1.828, 13.498], [-1.703, 4.598, 13.844], [-1.589, 1.842, 15.997], [-4.774, 4.594, 16.46], [-4.278, 1.832, 17.498], [-1.247, 4.602, 17.196], [-0.225, 1.839, 19.302], [-3.314, 4.599, 19.401], [-2.942, 1.839, 20.363], [-6.187, 4.601, 20.3], [-5.349, 1.839, 22.152], [-2.014, 4.587, 22.362]]}, "structure_relaxed_in_r2scan": {"lattice_angstrom": [[0.0, 5.523, 0.0], [-6.377, 0.0, 0.0], [-3.512, 1.868, 39.163]], "species": ["Sn", "Sn", "Sn", "Sn", "Sn", "Sn", "N", "N", "N", "N", "Ga", "Ga", "Ga", "Ga", "N", "N", "N", "N", "Ga", "Ga", "Ga", "Ga", "N", "N", "N", "N", "Ga", "Ga", "Ga", "Ga", "N", "N", "N", "N", "Ga", "Ga", "Ga", "Ga", "N", "N", "N", "N", "Ga", "Ga", "Ga", "Ga", "N", "N", "N", "N", "Ga", "Ga", "Ga", "Ga", "N", "N", "N", "N", "Ga", "Ga", "Ga", "Ga", "N", "N", "N", "N", "Ga", "Ga", "Ga", "Ga", "N", "N", "N", "N", "Ga", "Ga", "Ga", "Sn", "Sn", "Sn", "Sn", "Sn", "Sn", "Sn", "Sn", "Sn", "Sn", "Sn", "Sn", "Sn", "Sn", "Sn"], "cartesian_positions_angstrom": [[-1.371, 2.716, -16.0], [-4.479, -0.039, -15.587], [-0.009, 0.003, -12.927], [-1.611, 2.764, -12.902], [-3.089, 0.006, -12.881], [-4.808, 2.757, -12.895], [-3.191, -0.0, -10.68], [-4.787, 2.759, -10.684], [-0.004, -0.002, -10.696], [-1.598, 2.759, -10.671], [-4.79, 4.6, -10.061], [-6.38, 1.837, -10.055], [-1.592, 4.599, -10.048], [-3.194, 1.844, -10.05], [-4.785, 4.599, -8.099], [-3.192, 1.838, -8.092], [-6.379, 1.837, -8.094], [-1.596, 4.601, -8.092], [-6.377, -0.003, -7.461], [-1.596, 2.757, -7.463], [-4.786, 2.759, -7.462], [-3.192, -0.003, -7.461], [-3.19, -0.0, -5.505], [-4.784, 2.761, -5.506], [-0.001, -0.001, -5.505], [-1.595, 2.761, -5.506], [-4.784, 4.602, -4.872], [-0.001, 1.841, -4.872], [-1.596, 4.602, -4.872], [-3.19, 1.842, -4.872], [-4.783, 4.602, -2.917], [0.0, 1.841, -2.917], [-1.594, 4.602, -2.917], [-3.188, 1.841, -2.917], [-3.188, 0.0, -2.277], [-4.783, 2.761, -2.277], [0.0, 0.0, -2.277], [-1.594, 2.761, -2.277], [-3.188, 0.0, -0.32], [-4.783, 2.761, -0.32], [0.0, 0.0, -0.32], [-1.594, 2.761, -0.32], [-4.783, 4.602, 0.32], [0.0, 1.841, 0.32], [-1.594, 4.602, 0.32], [-3.188, 1.841, 0.32], [-4.783, 4.602, 2.277], [0.0, 1.841, 2.277], [-1.594, 4.602, 2.277], [-3.188, 1.841, 2.277], [-3.188, 0.0, 2.917], [-4.783, 2.761, 2.917], [0.0, 0.0, 2.917], [-1.594, 2.761, 2.917], [-3.188, 0.001, 4.873], [-4.782, 2.763, 4.869], [0.001, 0.002, 4.872], [-1.593, 2.764, 4.873], [-4.783, 4.602, 5.507], [0.003, 1.843, 5.508], [-1.593, 4.605, 5.51], [-3.189, 1.844, 5.507], [0.005, 1.842, 7.462], [-1.591, 4.604, 7.469], [-3.189, 1.845, 7.46], [-4.783, 4.6, 7.46], [-3.191, 0.003, 8.088], [0.005, 0.003, 8.099], [-4.781, 2.763, 8.11], [-1.591, 2.758, 8.094], [-3.231, 0.026, 10.035], [-1.586, 2.708, 10.041], [-6.333, 0.024, 10.053], [-4.78, 2.776, 10.068], [-4.778, 4.602, 10.76], [-6.352, 1.847, 10.777], [-3.2, 1.846, 10.753], [-1.602, 4.602, 10.99], [-3.327, 1.846, 13.459], [-4.775, 4.614, 13.5], [-6.308, 1.855, 13.515], [-1.513, 4.616, 13.85], [-1.739, 1.871, 15.887], [-4.738, 4.616, 16.453], [-4.178, 1.851, 17.686], [-1.284, 4.639, 17.055], [-0.25, 1.827, 19.319], [-3.347, 4.602, 19.308], [-2.931, 1.848, 20.447], [-6.091, 4.595, 20.451], [-5.484, 1.823, 22.057], [-2.061, 4.581, 22.362]]}}, {"contact_face": "(211)", "contact_strains_percent": [3.9, -6.5], "area_angstrom2": 52.8, "formula": "Ga53N54Sn26", "electron_barrier_eV": 0.88, "hole_barrier_eV": 2.27, "interface_energy_J_per_m2": 1.08, "rough_electron_barrier_at_the_opposite_face_eV": 0.99, "k_mesh": [4, 4, 1], "largest_force_eV_per_angstrom": 0.1, "relaxation_settled": true, "thickest_mixed_layer_angstrom": 0.0, "contact_atoms": 26, "contact_atoms_over_3.6_angstrom_from_the_semiconductors": 14, "structure_from_the_learned_potential": {"lattice_angstrom": [[-6.377, 0.0, 0.0], [1.594, -8.284, 0.0], [-0.768, 0.291, 37.058]], "species": ["Sn", "Sn", "Sn", "Sn", "Sn", "Sn", "Sn", "Sn", "N", "N", "N", "N", "N", "N", "Ga", "Ga", "Ga", "Ga", "Ga", "Ga", "N", "N", "N", "N", "N", "N", "Ga", "Ga", "Ga", "Ga", "Ga", "Ga", "N", "N", "N", "N", "N", "N", "Ga", "Ga", "Ga", "Ga", "Ga", "Ga", "N", "N", "N", "N", "N", "N", "Ga", "Ga", "Ga", "Ga", "Ga", "Ga", "N", "N", "N", "N", "N", "N", "Ga", "Ga", "Ga", "Ga", "Ga", "Ga", "N", "N", "N", "N", "N", "N", "Ga", "Ga", "Ga", "Ga", "Ga", "Ga", "N", "N", "N", "N", "N", "N", "Ga", "Ga", "Ga", "Ga", "Ga", "Ga", "N", "N", "N", "N", "N", "N", "Ga", "Ga", "Ga", "Ga", "Ga", "Ga", "N", "N", "N", "Ga", "N", "N", "N", "Ga", "Ga", "Ga", "Ga", "Sn", "Sn", "Sn", "Sn", "Sn", "Sn", "Sn", "Sn", "Sn", "Sn", "Sn", "Sn", "Sn", "Sn", "Sn", "Sn", "Sn", "Sn"], "cartesian_positions_angstrom": [[-0.072, -5.902, -15.969], [-0.784, -1.751, -15.869], [-3.192, -5.538, -12.92], [-4.772, -2.764, -12.885], [0.01, -0.004, -12.89], [-1.602, -2.796, -12.877], [0.015, -5.502, -12.882], [-1.572, -8.273, -12.886], [-4.777, -2.761, -10.694], [-3.185, -5.522, -10.702], [1.599, -8.283, -10.691], [-1.589, -8.28, -10.694], [-1.591, -2.762, -10.677], [0.005, -5.52, -10.681], [-3.185, -3.685, -10.049], [-4.776, -0.918, -10.051], [-1.589, -0.919, -10.049], [-4.777, -6.441, -10.052], [-1.592, -6.438, -10.052], [0.005, -3.68, -10.044], [-4.779, -0.92, -8.105], [-3.187, -3.682, -8.102], [-1.592, -0.918, -8.103], [-1.593, -6.441, -8.105], [-4.778, -6.442, -8.104], [0.004, -3.68, -8.099], [0.003, -5.522, -7.458], [-1.592, -2.759, -7.457], [-3.186, 0.003, -7.457], [-6.373, 0.001, -7.457], [-4.779, -2.759, -7.454], [-3.186, -5.522, -7.454], [-3.187, -5.522, -5.51], [-4.781, -2.76, -5.51], [0.001, -5.522, -5.513], [-1.593, -2.761, -5.512], [-3.187, 0.001, -5.512], [0.001, 0.001, -5.512], [-4.782, -6.442, -4.865], [0.002, -3.681, -4.866], [-1.592, -6.442, -4.865], [-3.186, -3.681, -4.865], [-4.781, -0.919, -4.865], [-1.592, -0.92, -4.866], [-4.783, -6.443, -2.917], [0.0, -3.682, -2.917], [-1.594, -6.443, -2.917], [-3.188, -3.682, -2.917], [-4.783, -0.92, -2.917], [-1.594, -0.92, -2.917], [-3.188, -5.522, -2.277], [-4.783, -2.761, -2.277], [0.0, -5.522, -2.277], [-1.594, -2.761, -2.277], [-3.188, 0.0, -2.277], [0.0, 0.0, -2.277], [-3.188, -5.522, -0.32], [-4.783, -2.761, -0.32], [0.0, -5.522, -0.32], [-1.594, -2.761, -0.32], [-3.188, 0.0, -0.32], [0.0, 0.0, -0.32], [-4.783, -6.443, 0.32], [0.0, -3.682, 0.32], [-1.594, -6.443, 0.32], [-3.188, -3.682, 0.32], [-4.783, -0.92, 0.32], [-1.594, -0.92, 0.32], [-4.783, -6.443, 2.277], [0.0, -3.682, 2.277], [-1.594, -6.443, 2.277], [-3.188, -3.682, 2.277], [-4.783, -0.92, 2.277], [-1.594, -0.92, 2.277], [-3.188, -5.522, 2.917], [-4.783, -2.761, 2.917], [0.0, -5.522, 2.917], [-1.594, -2.761, 2.917], [-3.188, 0.0, 2.917], [0.0, 0.0, 2.917], [-3.19, -5.523, 4.879], [-4.785, -2.762, 4.876], [-0.001, -5.523, 4.875], [-1.596, -2.763, 4.877], [-3.19, 0.001, 4.88], [-0.001, 0.0, 4.879], [-4.785, -6.442, 5.503], [-0.001, -3.683, 5.499], [-1.593, -6.44, 5.502], [-3.192, -3.681, 5.505], [-4.784, -0.922, 5.501], [-1.595, -0.923, 5.5], [-0.002, -3.683, 7.461], [-1.591, -6.438, 7.469], [-4.787, -6.44, 7.47], [-1.594, -0.926, 7.466], [-4.783, -0.922, 7.47], [-3.195, -3.683, 7.473], [-3.19, -5.525, 8.081], [-1.59, -2.771, 8.088], [-4.797, -2.766, 8.094], [1.591, -8.282, 8.074], [-3.186, 0.002, 8.071], [0.0, -5.508, 8.102], [-1.622, -2.761, 10.044], [0.004, -5.544, 10.065], [-3.192, -5.529, 10.061], [-3.2, -3.682, 10.665], [-1.592, -8.271, 10.044], [-0.001, -0.009, 10.046], [-4.779, -2.747, 10.057], [-4.78, -6.466, 10.691], [-1.608, -0.913, 10.664], [-1.597, -6.446, 10.695], [-4.769, -0.91, 10.678], [-0.009, -3.678, 11.178], [-1.292, -1.542, 13.33], [-4.767, -6.399, 13.446], [-1.424, -6.43, 13.446], [-4.777, -0.639, 13.372], [-3.355, -3.783, 13.459], [-0.67, -8.513, 15.738], [-1.281, -4.305, 15.608], [-4.977, -6.509, 16.453], [-5.17, -2.649, 15.563], [-3.107, -8.557, 17.449], [-3.718, -4.202, 17.856], [-1.25, -6.2, 18.087], [-1.797, -2.0, 18.125], [1.193, -7.427, 19.804], [0.338, -3.363, 19.674], [-3.762, -5.092, 20.889], [-4.383, -1.022, 20.314]]}, "structure_relaxed_in_r2scan": {"lattice_angstrom": [[-6.377, 0.0, 0.0], [1.594, -8.284, 0.0], [-0.849, 0.206, 37.231]], "species": ["Sn", "Sn", "Sn", "Sn", "Sn", "Sn", "Sn", "Sn", "N", "N", "N", "N", "N", "N", "Ga", "Ga", "Ga", "Ga", "Ga", "Ga", "N", "N", "N", "N", "N", "N", "Ga", "Ga", "Ga", "Ga", "Ga", "Ga", "N", "N", "N", "N", "N", "N", "Ga", "Ga", "Ga", "Ga", "Ga", "Ga", "N", "N", "N", "N", "N", "N", "Ga", "Ga", "Ga", "Ga", "Ga", "Ga", "N", "N", "N", "N", "N", "N", "Ga", "Ga", "Ga", "Ga", "Ga", "Ga", "N", "N", "N", "N", "N", "N", "Ga", "Ga", "Ga", "Ga", "Ga", "Ga", "N", "N", "N", "N", "N", "N", "Ga", "Ga", "Ga", "Ga", "Ga", "Ga", "N", "N", "N", "N", "N", "N", "Ga", "Ga", "Ga", "Ga", "Ga", "Ga", "N", "N", "N", "Ga", "N", "N", "N", "Ga", "Ga", "Ga", "Ga", "Sn", "Sn", "Sn", "Sn", "Sn", "Sn", "Sn", "Sn", "Sn", "Sn", "Sn", "Sn", "Sn", "Sn", "Sn", "Sn", "Sn", "Sn"], "cartesian_positions_angstrom": [[-0.045, -5.816, -15.996], [-0.684, -1.626, -15.861], [-3.222, -5.529, -12.908], [-4.778, -2.782, -12.895], [-0.001, 0.016, -12.905], [-1.598, -2.793, -12.892], [-0.003, -5.526, -12.875], [-1.591, -8.28, -12.917], [-4.782, -2.766, -10.691], [-3.191, -5.528, -10.689], [1.594, -8.289, -10.693], [-1.596, -8.287, -10.702], [-1.597, -2.769, -10.682], [-0.002, -5.525, -10.667], [-3.191, -3.687, -10.049], [-4.782, -0.924, -10.058], [-1.597, -0.924, -10.059], [-4.783, -6.45, -10.049], [-1.598, -6.451, -10.052], [0.0, -3.681, -10.046], [-4.782, -0.925, -8.101], [-3.19, -3.688, -8.095], [-1.596, -0.924, -8.101], [-1.596, -6.448, -8.097], [-4.782, -6.449, -8.095], [0.0, -3.685, -8.093], [-0.001, -5.527, -7.461], [-1.595, -2.764, -7.46], [-3.189, -0.005, -7.46], [-6.377, -0.006, -7.461], [-4.782, -2.764, -7.458], [-3.189, -5.528, -7.458], [-3.189, -5.523, -5.506], [-4.782, -2.762, -5.506], [-0.0, -5.523, -5.508], [-1.595, -2.762, -5.507], [-3.189, -0.001, -5.507], [-0.0, -0.001, -5.508], [-4.783, -6.444, -4.87], [-0.0, -3.682, -4.87], [-1.594, -6.444, -4.87], [-3.188, -3.682, -4.87], [-4.783, -0.921, -4.87], [-1.594, -0.921, -4.87], [-4.783, -6.443, -2.917], [0.0, -3.682, -2.917], [-1.594, -6.443, -2.917], [-3.188, -3.682, -2.917], [-4.783, -0.92, -2.917], [-1.594, -0.92, -2.917], [-3.188, -5.522, -2.277], [-4.783, -2.761, -2.277], [0.0, -5.522, -2.277], [-1.594, -2.761, -2.277], [-3.188, 0.0, -2.277], [0.0, 0.0, -2.277], [-3.188, -5.522, -0.32], [-4.783, -2.761, -0.32], [0.0, -5.522, -0.32], [-1.594, -2.761, -0.32], [-3.188, 0.0, -0.32], [0.0, 0.0, -0.32], [-4.783, -6.443, 0.32], [0.0, -3.682, 0.32], [-1.594, -6.443, 0.32], [-3.188, -3.682, 0.32], [-4.783, -0.92, 0.32], [-1.594, -0.92, 0.32], [-4.783, -6.443, 2.277], [0.0, -3.682, 2.277], [-1.594, -6.443, 2.277], [-3.188, -3.682, 2.277], [-4.783, -0.92, 2.277], [-1.594, -0.92, 2.277], [-3.188, -5.522, 2.917], [-4.783, -2.761, 2.917], [0.0, -5.522, 2.917], [-1.594, -2.761, 2.917], [-3.188, 0.0, 2.917], [0.0, 0.0, 2.917], [-3.184, -5.524, 4.873], [-4.779, -2.763, 4.872], [0.005, -5.524, 4.871], [-1.591, -2.764, 4.872], [-3.184, -0.001, 4.874], [0.005, -0.002, 4.873], [-4.778, -6.444, 5.503], [0.004, -3.684, 5.502], [-1.588, -6.443, 5.503], [-3.185, -3.684, 5.506], [-4.777, -0.923, 5.503], [-1.589, -0.924, 5.501], [0.007, -3.688, 7.456], [-1.58, -6.445, 7.461], [-4.774, -6.447, 7.46], [-1.582, -0.93, 7.459], [-4.771, -0.927, 7.462], [-3.183, -3.689, 7.465], [-3.178, -5.532, 8.086], [-1.58, -2.774, 8.094], [-4.785, -2.771, 8.096], [1.604, -8.289, 8.082], [-3.173, -0.004, 8.078], [0.015, -5.519, 8.102], [-1.607, -2.755, 10.042], [0.027, -5.56, 10.05], [-3.171, -5.535, 10.054], [-3.182, -3.684, 10.667], [-1.57, -8.277, 10.043], [0.02, -0.016, 10.043], [-4.759, -2.752, 10.047], [-4.758, -6.47, 10.718], [-1.584, -0.916, 10.686], [-1.573, -6.45, 10.699], [-4.748, -0.918, 10.684], [0.008, -3.692, 11.166], [-1.335, -1.36, 13.4], [-4.756, -6.439, 13.473], [-1.417, -6.399, 13.435], [-4.746, -0.684, 13.349], [-3.277, -3.794, 13.419], [-0.717, -8.398, 15.851], [-1.36, -4.286, 15.677], [-5.007, -6.435, 16.531], [-5.18, -2.702, 15.439], [-3.28, -8.697, 17.415], [-3.806, -4.13, 17.964], [-1.43, -6.154, 18.221], [-1.708, -1.893, 18.241], [1.076, -7.427, 19.836], [0.364, -3.333, 19.878], [-3.892, -5.157, 21.117], [-4.322, -0.903, 20.358]]}}], "notes_on_the_results": {"known_limit": "This design's search didn't favour stoichiometric faces.", "notes": ["the chemical potentials given are in the middle of the range that the two crystals allow; the search could add or remove atoms at those, as if from a reservoir, and the interface energy includes what that gained; had the two crystals been their only source, with pure elements left over, the same cells would give about 1.1 J/m², or less if those elements reacted in turn"]}, "run_times": ["structure search with the learned potential PET-MAD, 3 runs (92 to 133 atoms): 398 to 615 s each on 16 vCPUs (AMD EPYC).", "r²SCAN relaxation in our DFT code, 3 runs (92 to 133 atoms): 61 to 139 s each on 16 vCPUs (AMD EPYC).", "r²SCAN single point in our DFT code (92 atoms): 291 s on 16 vCPUs (AMD EPYC).", "r²SCAN single point in our DFT code, 2 runs (92 to 133 atoms): 72 to 141 s each on 16 vCPUs (AMD EPYC)."]}